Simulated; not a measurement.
{"formula": "La2PtCu", "space_group": "Amm2", "property": "Bader charges", "method": {"name": "r²SCAN, with Bader's analysis of the density", "program": "our DFT code", "known_error": "In our tests on over 100 crystals, our DFT code's and VASP's mean charges of an element differed by 0.01 e in the median, and by about 0.3 e at most, in perchlorates, where our DFT code's match a calculation with all the electrons."}, "notes": ["A Bader charge is not an oxidation state: in a salt it's usually smaller, and in an alloy it also counts how the atoms share the space.", "Our own script averages the atoms' charges, and gives any maximum of the density on a bond between two like atoms of a non-metal or metalloid to those atoms.", "Electrons between the atoms, as in an electride, count as an atom's unless the density has a maximum there.", "The values leave out spin–orbit coupling."], "structure": {"cell": {"a": 4.572, "b": 4.018, "c": 11.006}, "sites": [["La", "2a", 0, 0, 0], ["La", "2b", 0.5, 0, 0.2709], ["Pt", "2a", 0, 0, 0.7126], ["Cu", "2b", 0.5, 0, 0.5605]], "relaxed_in": "r²SCAN", "starting_structure": "a calculated one from the Alexandria database"}, "values": {"mean_charges_e": {"La": 1.36, "Pt": -1.74, "Cu": -0.97}, "mean_basin_volumes_Å3": {"La": 24.0, "Pt": 30.2, "Cu": 23.0}}, "ground_state": {"method": "r²SCAN", "program": "our DFT code", "energy_above_hull_meV_per_atom": 21, "magnetic_order": "none"}, "notes_on_the_results": {"notes": ["The remaining notes are on the crystal's structure and ground state.", "Another structure of this formula, one from Alexandria in space group P2_1/m, lies 9 meV per atom below the crystal."]}, "run_times": {"this_property": ["Our DFT code, r²SCAN single point with Bader charges (4 atoms, 2,112 k-points): 51 s on 4 vCPUs (AMD EPYC)."]}}